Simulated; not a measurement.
{"formula": "Rb3TbHo2Se6", "space_group": "C2/m", "property": "effective masses", "method": {"name": "r²SCAN+rVV10 without spin–orbit coupling or phonons, as the bare bands' conductivity masses, averaged over each edge's carriers at 300 K", "program": "Our DFT code and BoltzTraP2 26.3.1", "known_error": "We have no test with 4f electrons in the core, and in our tests against HSE06 with spin–orbit coupling, r²SCAN's mean masses were 8% off for the electrons of 12 semiconductors and 13% off for the holes of nine, which were mostly too light."}, "notes": ["A carrier's mass is the harmonic mean over directions.", "The distance to the next band is the least at one k-point, among the states within 0.1 eV of the edge.", "Real 4f levels, which are left out, can lie within the gap, and then take the place of a band edge.", "Coordinates of k are in the reciprocal axes of the conventional cell.", "The remaining notes are on the crystal's structure and ground state.", "Tb and Ho are calculated as trivalent, with their 4f electrons held in the core, so those moments and levels are left out. Their PAW files are pslibrary's, regenerated with an added f projector that was set by agreement with VASP.", "The gap in r²SCAN+rVV10 is usually too narrow, but the 4f levels that are left out, above all Pr's and Tb's, can really lie inside a wide gap, and make the real one narrower still."], "values": {"electron_mass_mₑ": 0.51, "electron_masses_by_direction_mₑ": {"along b": 0.45, "along a": 0.45, "normal to the ab plane": 0.67}, "electron_density_of_states_mass_mₑ": 1.3, "effective_density_of_conduction_states_at_300_K_per_cm3": 3.7e+19, "conduction_bottom_at": "zone-boundary point k = (0, 1, 0)", "distance_to_the_next_conduction_band_eV": 0.37, "hole_mass_mₑ": 0.72, "hole_masses_by_direction_mₑ": {"along a": 0.51, "along b": 0.51, "normal to the ab plane": 3.5}, "hole_density_of_states_mass_mₑ": 1.4, "effective_density_of_valence_states_at_300_K_per_cm3": 4.2e+19, "valence_top_at": "Γ", "distance_to_the_next_valence_band_eV": 0.0}, "structure": {"cell": {"a": 7.242, "b": 12.547, "c": 8.254, "beta": 107.01}, "sites": [["Rb", "2a", 0, 0, 0], ["Rb", "4g", 0, 0.3339, 0], ["Tb", "2d", 0, 0.5, 0.5], ["Ho", "4h", 0, 0.1667, 0.5], ["Se", "4i", 0.23, 0, 0.6968], ["Se", "8j", 0.2335, 0.3322, 0.6971]], "relaxed_in": "r²SCAN+rVV10", "starting_structure": "a calculated one from the Alexandria database"}, "ground_state": {"method": "r²SCAN+rVV10", "program": "our DFT code", "energy_above_hull_meV_per_atom": 0, "magnetic_order_without_4f_moments": "none"}, "notes_on_the_results": {"notes": ["Two bands meet at the valence top, to within 5 meV."]}, "run_times": {"this_property": ["Our DFT code, r²SCAN+rVV10 single point with band energies, 6 runs (12 atoms, 30 k-points): from 12 s (bands at 55 k-points) to 37 s (bands at 320 k-points) on 16 vCPUs (Intel Xeon), summing to 2.6 min.", "BoltzTraP2, band interpolation and Boltzmann transport (12 atoms, 6 bands, 669 irreducible k-points): 27 s on 4 vCPUs (AMD EPYC).", "Together these used 43 vCPU-minutes."]}}